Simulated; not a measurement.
{"formula": "LiTl3Ce2Se6", "space_group": "C2/m", "property": "Bader charges", "method": {"name": "r²SCAN+rVV10, with Bader's analysis of the density", "program": "our DFT code", "known_error": "In our tests on over 100 crystals, our DFT code's and VASP's mean charges of an element differed by 0.01 e in the median, and by about 0.3 e at most, in perchlorates, where our DFT code's match a calculation with all the electrons."}, "notes": ["A Bader charge is not an oxidation state: in a salt it's usually smaller, and in an alloy it also counts how the atoms share the space.", "Our own script averages the atoms' charges, and gives any maximum of the density on a bond between two like atoms of a non-metal or metalloid to those atoms.", "The values leave out spin–orbit coupling.", "The remaining notes are on the crystal's structure and ground state.", "r²SCAN leaves the 4f electron of trivalent Ce at the Fermi level, which can make an insulator a metal. A partly filled 4f shell has several states in r²SCAN, and a calculation can end in one that is up to 0.1 eV per atom above the lowest.", "Without spin–orbit coupling, a narrow gap in r²SCAN+rVV10 of a compound of Sb, Te, Hg or Tl can be too wide as well as too narrow."], "caution": "The crystal's structure or ground state is in some doubt; see the notes after the results.", "values": {"mean_charges_e": {"Li": 0.91, "Tl": 0.56, "Ce": 1.83, "Se": -1.04}, "mean_basin_volumes_Å3": {"Li": 4.4, "Tl": 30.4, "Ce": 19.6, "Se": 34.6}}, "structure": {"cell": {"a": 7.212, "b": 12.51, "c": 7.948, "beta": 107.36}, "sites": [["Li", "2a", 0, 0, 0], ["Tl", "2d", 0, 0.5, 0.5], ["Tl", "4h", 0, 0.162, 0.5], ["Ce", "4g", 0, 0.3329, 0], ["Se", "4i", 0.2719, 0, 0.7985], ["Se", "8j", 0.2414, 0.1718, 0.2104]], "relaxed_in": "r²SCAN+rVV10", "starting_structure": "a calculated one from the Alexandria database"}, "ground_state": {"method": "r²SCAN+rVV10", "program": "our DFT code", "energy_above_hull_meV_per_atom": 24, "magnetic_order": "none"}, "notes_on_the_results": {"notes": ["The remaining notes are on the crystal's structure and ground state.", "Its Ce comes out tetravalent, with no moment, which is doubtful in a compound without N, O, F or Cl: in our tests Ce was trivalent in all 30 such compounds that had a gap and a measured structure, though most of their formulas ask for that. So the real crystal, if it exists, may have moments on Ce, and then a narrower gap or none, whatever the method's usual error."]}, "run_times": {"this_property": ["Our DFT code, r²SCAN+rVV10 single point with Bader charges (12 atoms, 108 k-points): 42 s on 16 vCPUs (Intel Xeon)."]}}